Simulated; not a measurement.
{"title": "Electromigration: the electrons' wind on dissolved Sn as it jumps into a vacancy of Rh", "method": "Plane-wave PAW DFT, at 570 eV with a Fermi–Dirac smearing of 0.1 eV and no spin–orbit coupling, in a cell of 64 sites at the cold lattice. r²SCAN relaxed this named jump's ends, from shaken starts, and its path, by a nudged elastic band of five images, and searched its start and top for lower electronic states. Other routes through the crystal weren't searched here. On a spline through that band, and with no further relaxation, 9 images (half of them by symmetry) gave self-consistent Hamiltonians on 5×5×5 k-points, which the program projected on s, p and d orbitals on 2×2×2. The highest energy is that of a parabola through the top three. The wind is from our own script, and not from that program. It sets each Hamiltonian into the infinite crystal, solves for the scattered waves at the Fermi level (broadened by 0.06 eV) to all orders, fills them as a current would with one relaxation time for all, and sums their work on the atom and its yielding neighbours. Between images it interpolates the Hamiltonians by a cubic, and takes more points of that wherever the force peaks. PBEsol, RPBE and LAK take the same path, scaled to each one's own volume of the crystal, and start from the same spin state. This is a jump in the bulk, whereas atoms in a thin line mostly move along its boundaries and faces. LAK's energies aren't given.", "our tests": "From cells of 64 sites to ones of 108 or 125, r²SCAN's K changed by 1 to 11% for the own atoms of Al, Cu and Mo, by 9 µΩ·cm (over half of a value near zero) for Rh's, and by 40% for Ni in NiAl. From about 100 sites to twice as many, it changed by 7% for that jump and by 4% for one of Al in CuAl2. Twice as many images changed it by 2% or less for Mn in Cu and Nb in Al3Nb, by 3 and 12 µΩ·cm (17% and nearly all, of values near zero) for Ir in IrAl and Rh in RhSi, and by 6 to 48% for Co in Cu, Rh, Ir, W and Co2Si, whose electronic state seems to switch on the way. A band of 11 images changed it by at most 5% in five crooked jumps, and twice the broadening raised Mo's by 11%. On unrelaxed jumps in PBEsol, a rough second route through the program's own linear response gave the force at the top within about 15% in Cu and Al and 35% in Mo. The single relaxation time is untested, and matters most where electrons and holes nearly cancel.", "lab check": "This method missed its lab check. Against 14 firmly measured effective charges times resistivities, nearly all in noble or simple metals, the main method had the wrong sign in 1 (sodium, whose cold cell distorted), and erred by a factor of 1.7 on average, with a wrong sign counted as tenfold. Against 14 less certain ones it had the wrong sign in 4, and the factor was 3.3. In transition metals its sign was wrong in 3 of 4. Most measurements include the direct force, and laboratories differ severalfold. We found none for Ru, Mo, Rh, Ir, W or a compound.", "host": {"formula": "Rh", "structure": "fcc", "space group": "Fm-3m (225)", "a, b and c in r²SCAN, Å": [3.802, 3.802, 3.802]}, "jump": {"sites": "from the Rh site to another", "length, Å": 2.69, "in units of a, b and c": [0.0, 0.5, 0.5]}, "result": {"about": "K is the current's work over the whole jump, divided by the jump's length, the charge e and the current density. It's negative where the atom is pushed along the electrons' flow, towards the anode, and K over the metal's resistivity is the wind's part of this jump's effective charge Z*. The field's direct force isn't in it. An element's measured Z* combines all the jumps that carry it through the crystal, and a solute's also has the flow of vacancies around it.", "the wind's coefficient K, in µΩ·cm, for a current along the jump": {"r²SCAN": 66, "PBEsol": 67, "RPBE": 67, "LAK": 63}, "K with the Fermi level 0.05 eV lower and higher, in r²SCAN": [68, 63], "direction": "As calculated, with the current along the jump, the wind pushes it against the electrons' flow in each method, and their range is 6% of their mean. K's real sign may be the opposite, since this method often had the wrong sign against the few, uncertain measurements in transition metals.", "the size of its mean force at 10 MA/cm², in r²SCAN, eV/µm": 0.066, "the highest energy over the start, with no current, eV": {"r²SCAN": 0.81, "PBEsol": 0.81, "RPBE": 0.7}, "rates": {"about": "The common logarithm of (kT/h) exp(−E/kT), per second, for this jump once the vacancy is there, with the highest energy as E. The prefactor is assumed, so it may be a power of ten or two off. In our tests, larger cells changed such barriers by up to 7%, or by up to about 2.5 powers of ten at 105 °C.", "105 °C": {"r²SCAN": 2.1, "PBEsol": 2.1, "RPBE": 3.6}, "400 °C": {"r²SCAN": 7.1, "PBEsol": 7.1, "RPBE": 7.9}}}, "along the path, in r²SCAN": {"the atom's progress along the jump at each image, Å": [0.15, 0.42, 0.71, 1.03, 1.34, 1.66, 1.98, 2.27, 2.54], "energy at each image, eV": [0.0, 0.13, 0.42, 0.7, 0.8, 0.7, 0.42, 0.13, 0.0], "K in each stretch between images, µΩ·cm": [124, 92, 54, 34, 34, 54, 92, 124], "its nearest atoms in r²SCAN, Å": {"at the start": ["4 Rh at 2.68", "2 Rh at 2.73", "4 Rh at 2.79", "1 Rh at 2.84"], "at the top": ["4 Rh at 2.51", "4 Rh at 2.97"]}, "the whole defect's resistivity, µΩ·cm per at.%": {"by our script, with Ziman's formula, along the jump": {"at the start": 4.93, "at the middle image": 5.18}, "at the start, as a mean over directions": {"by that formula": 5.72, "by the program's own solver, in r²SCAN": 5.67}}}, "series": ["The electrons' wind on dissolved Sn in conductors for wiring", "The electrons' wind on atoms that jump 2.69 Å into a vacancy of Rh"], "structures, in r²SCAN": {"crystal": {"primitive vectors, Å": [[0.0, 1.9011, 1.9011], [1.9011, 0.0, 1.9011], [1.9011, 1.9011, 0.0]], "atoms, Å": ["Rh 0 0 0"], "supercell, in primitive vectors": [[4, 0, 0], [0, 4, 0], [0, 0, 4]]}, "the jump's two sites, Å": [[0.0, 0.0, 0.0], [0.0, 1.9011, 1.9011]], "the atom and its nearest at the start, from its first site": ["Sn 0 0.104 0.104", "Rh 1.954 0.003 1.936", "Rh 1.954 1.937 0.004", "Rh -1.954 0.004 1.936", "Rh -1.953 1.937 0.004", "Rh 0 -1.916 1.937", "Rh 0 1.937 -1.915", "Rh -1.922 0.003 -1.918", "Rh 1.922 0.002 -1.919", "Rh -1.922 -1.92 0.002", "Rh 1.922 -1.921 0.002", "Rh 0 -1.904 -1.902", "Rh 0 0.015 3.784", "Rh 0 3.785 0.015", "Rh 3.804 0 0", "Rh -3.804 0.001 0", "Rh 0 -3.794 -0.001", "Rh 0 -0.001 -3.793"], "the atom and its nearest at the top, from its first site": ["Sn 0 0.95 0.951", "Rh 2.076 1.948 -0.047", "Rh 2.076 -0.048 1.948", "Rh -2.076 -0.047 1.948", "Rh -2.076 1.949 -0.047", "Rh 0 -1.872 1.889", "Rh 0 1.89 -1.872", "Rh 0 0.011 3.773", "Rh 0 3.773 0.012", "Rh -1.886 -1.87 0", "Rh -1.886 0 -1.868", "Rh 1.887 1.901 3.77", "Rh -1.887 1.901 3.77", "Rh 1.887 0 -1.869", "Rh 1.886 3.771 1.901", "Rh -1.887 3.771 1.901", "Rh 1.887 -1.87 0", "Rh 0 3.77 3.769", "Rh 0 -1.868 -1.868"]}, "run_times": ["r²SCAN relaxation of the perfect crystal (1 atoms): 4 s on 8 vCPUs (AMD EPYC).", "r²SCAN relaxations and nudged elastic band in the DFT code (63 atoms): 3,036 s on 16 vCPUs (Intel Xeon).", "r²SCAN single points along a jump, with their models in local orbitals, in the DFT code (63 atoms): 819 s on 16 vCPUs (AMD EPYC).", "PBEsol stresses of the perfect crystal, for its volume, in the DFT code (1 atoms): 6 s on 8 vCPUs (AMD EPYC).", "PBEsol single points along a jump, with their models in local orbitals, in the DFT code (63 atoms): 1,014 s on 16 vCPUs (AMD EPYC).", "RPBE stresses of the perfect crystal, for its volume, in the DFT code (1 atoms): 6 s on 8 vCPUs (AMD EPYC).", "RPBE single points along a jump, with their models in local orbitals, in the DFT code (63 atoms): 1,056 s on 16 vCPUs (AMD EPYC).", "LAK stresses of the perfect crystal, for its volume, in the DFT code (1 atoms): 7 s on 8 vCPUs (AMD EPYC).", "LAK single points along a jump, with their models in local orbitals, in the DFT code (63 atoms): 679 s on 16 vCPUs (AMD EPYC).", "r²SCAN residual resistivity in the DFT code (63 atoms): 136 s on 16 vCPUs (AMD EPYC)."]}